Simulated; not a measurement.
{"property": "adsorption energy", "adsorbate": "HfCl4", "adsorbate_name": "hafnium tetrachloride", "adsorbate_formula": "Cl4Hf", "surface": "a free sheet of graphene", "series": ["Adsorption of compounds of Hf on a free sheet of graphene, changing the ligands", "Adsorption of the compounds MCl4 on a free sheet of graphene, changing the central atom M", "Adsorption of HfCl4 on layered materials, changing the material"], "definition": "The energy of the slab with one adsorbate, less those of the relaxed clean slab and the free adsorbate, so that a negative one means binding. It has no zero-point, thermal or spin–orbit term.", "method": "Plane-wave PAW DFT, with a dipole correction and Gaussian smearing of 0.2 eV, extrapolated to none. r²SCAN+rVV10 relaxed the slabs at a cutoff of 570 eV with a shifted 3×3 mesh. rev-vdW-DF2 and RPBE-D3 are self-consistent single points on those structures, at 510 eV. D3 is the dftd3 library's, with zero damping for RPBE. The free adsorbate is in a box, at Γ with 0.01 eV of smearing. The DFT code's cutoffs are the middle of a smooth edge, and its single points have its search for lower electronic states. The slab's runs have no spin.", "slab": "The sheet has the bulk crystal's lattice, and one atom is held so that it can't drift. Its cell has 50 C, and one adsorbate on one side, which is 0.77 per nm².", "search": "The learned potential PET-MAD with D3 and another learned potential proposed poses from 208 starts and 48 further moves. DFT took a few steps in 5 trials, and went on to relax 3. The search was for the whole molecule, and didn't look for its reactions, whose products may lie much lower. Starts were put in contact, so a barrier may lie between the gas and a structure here.", "known_errors": "Against 9 measured energies of hydrocarbons, N₂ and CO on graphite or graphene, r²SCAN+rVV10 passed our check. It missed them by 0.01 eV on average (3% of their mean), and changes between like cases by 0.02 eV (7%). The other methods' errors in the energies were 6% in rev-vdW-DF2 and 6% in RPBE-D3. None of those adsorbates had Cl or Hf, so this case counts as unchecked. In 76 adsorptions of molecules on silicon and, less often, its oxide and nitride, mostly weak ones, the mean differences from our values corrected to CCSD(T) were 8% (0.05 eV) for r²SCAN+rVV10, 10% for rev-vdW-DF2, 12% for ωB97M-V, 15% for RPBE-D3 and 17% for HSE06-D3. In 70 random cases, two searches that were at least as thorough as this one differed by over 0.05 eV in five (by up to 1.2 eV, or about 50%), and in a sixth only one of them found a minimum with the molecule whole. So a lower structure is missed in a few per cent or more. In 25 cases, 1.3 to 2 times the area moved the energy by 0.02 eV on average (1%), and 0.19 at most. In 27 cases on nine crystalline faces, a slab half as thick again moved it by 0.01 eV on average (1%) and 0.08 at most, but on rutile TiO₂(110) the thickness moved it by up to 0.3 eV (12%).", "adsorption_energy_eV": {"r²SCAN+rVV10": -0.43, "rev-vdW-DF2": -0.4, "RPBE-D3": -0.42}, "agreement": "The 3 functionals agree on the sign. They span 0.03 eV, or 7% of r²SCAN+rVV10's value.", "in_r²SCAN+rVV10": {"geometry": {"about": "A bond here is a distance within 0.4 Å of the sum of two covalent radii, or 0.3 Å with H.", "binding": "No atom of it is within bonding distance of the surface, and it has no ordinary hydrogen bond.", "pair_that_comes_nearest_to_a_bond_ang": {"adsorbate Hf to surface C": 4.08}, "height_of_its_lowest_Cl_over_the_outermost_C_ang": 3.35, "its_most_changed_bonds_free_and_adsorbed_ang": {"Hf–Cl": [[2.3, 2.303], [2.3, 2.303], [2.3, 2.303], [2.3, 2.299]]}, "largest_move_in_the_slab_but_for_H_ang": {"C": 0.02}, "shortest_distance_to_its_periodic_images_ang": 8.49}, "parts_of_the_energy_eV": {"straining_the_slab": 0.0, "straining_the_adsorbate": 0.0, "joining_the_two_in_those_shapes": -0.43}, "rVV10's_term_within_the_whole_eV": -0.29, "bader_charges_e": {"net_on_the_adsorbate's_atoms": 0.0}, "dipole_of_the_free_adsorbate_debye": 0.01, "work_function_clean_and_covered_eV": [4.27, 4.35], "vibrations": {"about": "Harmonic and unscaled. The slab is fixed. Modes against the surface are rough, and those under 100 cm⁻¹ aren't listed.", "free_per_cm": [398, 396, 396, 383, 103, 103, 103, 103, 103], "adsorbed_per_cm": [397, 392, 392, 382, 112, 112, 108, 101, 101], "change_of_zero_point_energy_on_adsorption_eV": 0.01}, "structure": {"about": "In Å, from the slab's nearest atom, with z along the outward normal.", "cell_ang": [[12.274, 0.0, 0.0], [-6.137, 10.629, 0.0], [0.0, 0.0, 21.0]], "adsorbate": ["Hf 2.39 -1.44 4.11", "Cl 2.38 -1.43 6.40", "Cl 4.29 -0.34 3.39", "Cl 2.40 -3.62 3.39", "Cl 0.50 -0.35 3.37"], "nearest_atoms_of_the_slab": ["C 0.00 0.00 0.00", "C 2.46 -4.25 0.01", "C 4.91 0.00 0.02", "C 0.00 -1.42 0.01", "C 1.23 -3.54 0.01", "C 3.68 0.71 0.02", "C 4.91 -1.42 0.02", "C 1.23 0.71 0.01", "C 3.68 -3.54 0.02", "C 2.46 0.00 0.02", "C 3.68 -2.13 0.02", "C 1.23 -2.13 0.02"]}}, "orbital_levels_from_the_vacuum_eV": {"about": "An empty level within 1.2 eV of the vacuum is left out.", "r²SCAN+rVV10": {"free_adsorbate": {"highest_filled": -8.66, "lowest_empty": -2.77}}}, "runs_below": "They are those on the slab with its adsorbate, and any that ran out of memory. The references' had like inputs, and are left out with their warnings. The first steps were stopped after six on purpose, which the DFT code can call a failure.", "run_times": ["relaxations with a learned potential, and not DFT (55 atoms): 4 s on one shared H100.", "search for poses with the learned potential PET-MAD-S 1.6.0 and D3 (55 atoms): 632 s on 16 vCPUs (AMD EPYC).", "r²SCAN+rVV10 first steps from several poses in the DFT code, 2 runs (55 atoms): 138 to 457 s each on 8 vCPUs (AMD EPYC).", "r²SCAN+rVV10 relaxation, 3 runs (55 atoms): 57 to 506 s each on 8 vCPUs (AMD EPYC).", "r²SCAN+rVV10 forces at displaced structures, for vibrations, in the DFT code (55 atoms): 1,131 s on 8 vCPUs (AMD EPYC).", "r²SCAN+rVV10 single point, 2 runs (55 atoms): 85 to 174 s each on 8 vCPUs (AMD EPYC).", "rev-vdW-DF2 and RPBE single points (55 atoms): 48 s on 8 vCPUs (AMD EPYC)."]}